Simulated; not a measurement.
{"formula": "Co(SCN)2", "space_group": "C2/m", "property": "altermagnetism and spin splitting", "method": {"name": "r²SCAN+rVV10", "program": "dft", "known_error": "Its classing of a given order agreed with a second analysis for all 137 antiferromagnets in our tests, so it is as sure as the calculated order and structure."}, "notes": ["These values belong to the calculated collinear order, which may well not be the real one, and another order would have others.", "In the calculated order, spins are opposed in half of the Co–Co pairs at 3.69 Å. The real crystal's pattern can be another.", "The remaining notes are on the crystal's structure and ground state.", "A real form can lie above another if it is made at high pressure or temperature. DFT can also misrank two forms, as r²SCAN puts rutile above anatase, and hcp Co above bcc.", "Without a U, the gap in r²SCAN+rVV10 of a compound with moments on an open d shell can be several times too narrow.", "r²SCAN+rVV10 can choose the wrong magnetic order, or give one to a crystal that really has none."], "caution": "The crystal's structure or ground state is in some doubt; see the notes after the results.", "structure": {"cell": {"a": 10.524, "b": 3.685, "c": 6.032, "beta": 105.55}, "sites": [["Co", "2a", 0, 0, 0], ["C", "4i", 0.2373, 0, 0.7856], ["N", "4i", 0.1363, 0, 0.8309], ["S", "4i", 0.3823, 0, 0.7325]], "relaxed_in": "r²SCAN+rVV10", "starting_structure": "a measured one from the Crystallography Open Database"}, "values": {"is_altermagnet": false, "largest_spin_moment_within_a_sphere_μB": 2.38}, "measured": ["Measured: ordered moment 3.02 μB (for Co, 1.5 K, neutron powder diffraction).", "Measured: ordered moment 3.018 μB (for Co, 1.5 K, powder neutron diffraction)."], "ground_state": {"method": "r²SCAN+rVV10", "program": "dft", "energy_above_hull_meV_per_atom": 366, "magnetic_order": "antiferromagnetic"}, "notes_on_the_results": {"notes": ["It isn't an altermagnet, since a translation takes one spin's atoms to the other's, which makes the two spins' bands the same at every k-point. None of the orders that were searched is one.", "The remaining notes are on the crystal's structure and ground state.", "Started from a learned potential's guess instead, DFT relaxes the crystal into another form, with space group P-1 and 15.14 Å³ per atom, which is 9 meV per atom lower.", "Another structure of this formula, in space group C2/m too, with much the same sites but 7% smaller in volume, lies 6 meV per atom below the crystal."]}}